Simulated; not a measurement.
{"formula": "AcCrMoO6", "space_group": "P312", "property": "magnetic ground state among collinear orders", "method": {"name": "r²SCAN+U (U = 1 eV on Cr and 2.7 eV on Mo)", "program": "dft", "known_error": "On oxides and halides with a U in our tests, it told rightly whether a magnet has a net moment or is an antiferromagnet in 158 of 184, missed measured ordered moments by 0.3 μB on average, and gave an order to 10 of 11 that really have none."}, "notes": ["The moments are spins alone, and a site's is that within a sphere whose radius is about 0.4 of its atom's shortest bond.", "The values with spin–orbit coupling rest on a further run, with no atom moved and the spins started along c. All the others leave it out.", "In our tests on oxides, the gap in r²SCAN with a U missed measured ones by 0.5 eV on average, and was about as often too wide as too narrow."], "caution": "Some of these results are doubtful; see the notes after them.", "structure": {"cell": {"a": 5.184, "c": 5.314}, "sites": [["Cr", "1a", 0, 0, 0], ["Ac", "1d", "1/3", "2/3", 0.5], ["Mo", "1e", "2/3", "1/3", 0], ["O", "6l", 0.3416, 0.0532, 0.7958]], "relaxed_in": "r²SCAN+U (U = 1 eV on Cr and 2.7 eV on Mo)", "starting_structure": "a calculated one from the Alexandria database"}, "values": {"magnetic_order": "ferromagnetic", "kind_of_order_is_decided_in_this_method": true, "net_moment_μB_per_formula_unit": 3.0, "magnetisation_T": 0.28, "site_moments_μB": {"Cr": 2.4, "Mo": 0.1}, "with_spin_orbit": {"sizes_of_spin_moments_μB": {"Cr": 2.4}, "net_spin_moment_μB_per_formula_unit": 3.0}, "without_it_on_the_same_k_points": {"sizes_of_spin_moments_μB": {"Cr": 2.4}, "net_spin_moment_μB_per_formula_unit": 3.0}, "list_of_orders": [{"order": "parallel spins", "energy_meV_per_magnetic_atom": 0}, {"order": "spins opposed in none of the Cr–Cr pairs at 5.18 Å and all at 5.31 Å", "energy_meV_per_magnetic_atom": 0.5}, {"order": "spins opposed in 1/3 of the Cr–Cr pairs at 5.18 Å and none at 5.31 Å", "energy_meV_per_magnetic_atom": 3.7}, {"order": "spins opposed in 2/3 of the Cr–Cr pairs at 5.18 Å and half at 5.31 Å", "energy_meV_per_magnetic_atom": 7.1}]}, "ground_state": {"method": "r²SCAN+U", "program": "dft", "energy_above_hull_meV_per_atom": 38}, "notes_on_the_results": {"notes": ["By their coarse meshes of k-points, the list's energies can be several meV off.", "This is the lowest state found from seven collinear starts. The list's distances and energies, per Cr, are from rougher runs with fewer k-points, on the structure relaxed from parallel spins. With the full k-points, and relaxed only where that promised a gain, the best other state lies 0.5 meV per Cr higher. The list leaves out further states, from +7.2 up."]}}